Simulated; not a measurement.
{"formula": "CoPt2Cu", "space_group": "Pmmm", "property": "band gap", "method": {"name": "HSE06, without phonons or spin–orbit coupling", "program": "dft", "known_error": "In our tests HSE06 closed several narrow gaps, of up to 0.3 eV, and an optical one of 0.75 eV. A zero can also be false where the real crystal has a lower symmetry."}, "notes": ["The remaining notes are on the crystal's structure and ground state.", "r²SCAN can give a metal moments that are too large, or that the real one lacks, and can choose the wrong order."], "structure": {"cell": {"a": 2.719, "b": 3.617, "c": 5.472}, "sites": [["Co", "1a", 0, 0, 0], ["Pt", "2t", 0.5, 0.5, 0.2492], ["Cu", "1c", 0, 0, 0.5]], "relaxed_in": "r²SCAN", "starting_structure": "a calculated one from the Alexandria database"}, "values": {"band_gap_eV": 0.0}, "ground_state": {"method": "r²SCAN", "program": "dft", "energy_above_hull_meV_per_atom": 0, "band_gap_eV": 0.0, "band_gap_with_spin_orbit_eV": 0.0, "magnetic_order": "ferromagnetic"}, "notes_on_the_results": {"notes": ["Neither spin has a gap at the Fermi level in HSE06."]}, "run_times": {"this_property": ["HSE06 single point with band energies (4 atoms, 256 k-points, bands at 9 k-points, spin-polarised): 18 s on 16 vCPUs (AMD EPYC).", "HSE06 single point (4 atoms, 256 k-points, spin-polarised): 16 s on 16 vCPUs (AMD EPYC).", "Together these used 9.1 vCPU-minutes."]}}